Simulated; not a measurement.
{"material": "amorphous SiO₂/largely crystalline HfO₂ with an oxide layer of 50% Al and 50% W", "family": "dipole layers between amorphous silica and largely crystalline hafnia", "design": {"dopant": "Al", "codopant": "W", "share": 50}, "added_cations_1e14_per_cm2": {"Al": 3.63, "W": 3.63}, "method": "Learned potentials made this structure. NEP89 quenched the two films, and PET-MAD relaxed them, and then, with every mass set to 25 u, melted the middle of the stack at 5000 K, held it at 3200 K for 4.5 ps, cooled it to 1400 K in 9 ps and then to 100 K, and relaxed it. r²SCAN at 500 eV (PAW, Γ point, dipole correction) then relaxed it for up to 12 steps, towards 0.12 eV/Å. Atoms tagged 0 stayed where the potentials put them, and those tagged 2 moved as one body. The undoped stacks' and crystalline oxides' values were calculated beforehand in the DFT code, with the same PAW files. A threshold shift is the vacuum step of a blank, which is the same stack with a layer of HfO₂, less this stack's.", "check_against_measurements": "This method missed its check: for six elements, differences between mean shifts were 0.32 V off, where 0.25 was allowed and predicting no change gives 0.44. That supports a large change's direction, and not its size. The other quantities are unchecked. Measured with Al alone, in other stacks: +40 mV for each 10¹⁴/cm² (Suarez-Segovia et al., IEEE Electron Device Letters), and +0.12 V for 0.56 nm of its oxide (Zheng et al., IEEE Transactions on Electron Devices, 2022). No measured shift was compared for W.", "limits": "There is no silicon channel, gate metal or fixed charge, and the layer was put at the interface by hand. The potentials have no explicit long-range electrostatics. PET-MAD's energies favour large dipoles more than r²SCAN's do, so it probably exaggerates differences between layers. The slab's free faces can set its gap. The melt's height is fixed by an assumed volume for each oxide, which the added thickness mostly repeats.", "note": "This is one small glass. Its step scatters from glass to glass by 0.6 to 1.2 V, depending on the layer, so only the mean of many is a prediction. A state's shares are as the DFT code divides it among the atoms, and another division would give other shares.", "zero_of_the_shifts": "The blank only adds HfO₂ to HfO₂, which should shift nothing, yet its vacuum step lies 0.26 ± 0.05 V from that of the stack with no layer, for an unknown cause. So the zero of these shifts is unsure by about that much, and those from the blank were mostly more negative than the measured ones.", "threshold_shift_of_all_cells_V": {"mean": 0.095, "standard_error": 0.073, "cells": 124, "mean_from_the_stack_with_no_layer": 0.362}, "r2SCAN": {"vacuum_step_hafnia_less_silica_eV": -0.387, "slab_gap_eV": 2.535, "highest_filled_state_shares": {"O": 0.94, "Si": 0.0, "Hf": 0.05, "W": 0.0, "Al": 0.0}, "lowest_empty_state_shares": {"O": 0.38, "Si": 0.02, "Hf": 0.01, "W": 0.58, "Al": 0.01}, "threshold_shift_V": -0.529, "largest_force_left_eV_per_angstrom": 0.111, "dopants": {"Al": {"effective_coordination_number": 3.95, "oxygen_bond_angstrom": 1.757, "share_of_its_oxygens_on_Si": 0.53, "share_of_its_oxygens_on_Hf": 0.13}, "W": {"effective_coordination_number": 4.91, "oxygen_bond_angstrom": 1.859, "share_of_its_oxygens_on_Si": 0.1, "share_of_its_oxygens_on_Hf": 0.67}}, "Si_O_Si_bridges": 43, "oxygens_on_one_Si": 10, "O_O_bonds": 0}, "structure_from_the_learned_potentials": {"cell_angstrom": [10.5, 10.5, 30.0], "elements": "O O O O O O O O O O Si O O Si O Si O Si Si Si O O Si O Si Si O O O O O O O O O Si Si Si Si O O O O Si Si Si Si O O O O O O Si O Si Si Si O Si Si O O O Si O O O O O O O O O Hf O O Hf O O O O Hf Hf O Hf Hf O O O O O O O Hf Hf Hf O O O Hf O O O O Hf O O O O O Hf Hf O O O O Hf O O O Hf Hf O O Hf Hf O O O Hf O Hf O O Hf Hf O Hf O Hf O O O O W W Al O O O O W O O O Al Al Al O O O O O O W O O O O", "tags": "11111101011001100110110011000111111010000000110010101101010001010100000021221212222211112112111112211221111222121222221121212211222221111121221111111111111111111111111111", "positions_angstrom": [[1.737, 4.852, 11.942], [3.239, 6.579, 13.259], [9.985, 10.038, 11.156], [1.576, 0.433, 9.862], [10.03, 4.3, 10.676], [9.966, 3.698, 13.177], [4.453, 9.65, 6.965], [1.533, 8.573, 12.193], [8.537, 1.467, 6.516], [8.996, 6.546, 11.438], [3.28, 5.41, 12.144], [7.376, 3.233, 5.203], [0.946, 4.693, 7.205], [3.867, 2.485, 12.593], [6.11, 0.29, 10.887], [6.876, 3.673, 9.126], [5.668, 2.308, 6.728], [6.614, 1.003, 12.309], [1.898, 1.946, 10.355], [7.638, 4.477, 6.244], [7.497, 4.743, 10.173], [6.986, 2.132, 9.569], [7.037, 1.801, 5.988], [3.736, 7.984, 9.024], [10.208, 6.157, 15.554], [0.069, 10.318, 9.672], [4.227, 7.091, 6.617], [0.634, 2.072, 6.796], [2.06, 8.692, 7.098], [9.415, 8.625, 13.225], [4.128, 4.1, 12.596], [4.022, 6.077, 10.808], [6.934, 9.942, 12.932], [0.875, 2.33, 11.553], [9.153, 6.245, 14.236], [10.15, 5.696, 7.228], [8.696, 7.083, 12.945], [1.544, 3.213, 7.534], [5.978, 0.838, 9.375], [6.539, 0.26, 5.611], [0.088, 8.867, 8.93], [5.784, 6.479, 8.593], [7.687, 3.846, 7.742], [4.573, 2.698, 7.854], [6.084, 8.551, 12.218], [4.867, 7.086, 9.822], [0.469, 8.68, 7.348], [9.09, 5.178, 6.103], [5.988, 7.925, 10.706], [5.279, 3.87, 8.768], [4.598, 8.913, 12.576], [10.352, 9.984, 6.573], [3.347, 2.102, 11.073], [0.262, 9.486, 12.49], [9.738, 0.863, 8.703], [0.455, 3.851, 11.892], [5.798, 6.813, 6.986], [8.991, 5.41, 10.224], [4.536, 1.378, 8.81], [9.944, 0.983, 7.102], [3.575, 8.362, 7.435], [7.111, 7.52, 13.028], [6.461, 5.6, 6.157], [2.849, 2.023, 13.727], [6.073, 9.755, 6.828], [5.309, 1.763, 12.85], [9.519, 5.755, 8.722], [6.605, 8.215, 6.676], [3.15, 3.108, 7.193], [6.627, 10.364, 8.243], [1.504, 2.949, 9.122], [10.481, 7.232, 6.831], [4.583, 1.349, 22.98], [0.574, 7.667, 19.689], [1.081, 8.07, 24.369], [1.078, 9.324, 22.786], [8.4, 10.332, 18.817], [6.33, 5.486, 23.269], [8.744, 0.643, 14.665], [1.083, 6.598, 22.982], [6.329, 4.111, 24.739], [8.077, 9.326, 22.786], [9.83, 5.487, 23.269], [4.583, 2.818, 24.371], [8.451, 4.857, 18.716], [1.257, 4.356, 20.675], [9.747, 1.168, 19.544], [9.904, 5.231, 21.11], [8.08, 6.601, 22.979], [7.639, 9.04, 15.817], [1.09, 0.179, 19.298], [1.084, 4.073, 22.789], [8.328, 7.507, 19.718], [5.883, 7.991, 20.911], [4.951, 3.315, 20.622], [1.299, 9.12, 20.665], [7.532, 3.23, 17.61], [2.832, 1.671, 24.797], [2.83, 4.112, 24.748], [2.885, 2.892, 20.76], [8.105, 4.242, 20.622], [9.826, 1.672, 24.796], [2.832, 6.922, 24.797], [6.038, 9.429, 18.954], [3.347, 10.183, 18.457], [6.91, 10.097, 17.309], [10.368, 4.652, 16.16], [6.33, 9.362, 24.744], [8.081, 1.354, 22.971], [4.581, 6.601, 22.978], [2.81, 0.146, 21.105], [9.828, 0.236, 23.27], [0.785, 3.511, 17.465], [6.329, 6.92, 24.796], [9.83, 6.922, 24.795], [4.587, 9.325, 22.784], [4.578, 4.074, 22.788], [2.83, 0.236, 23.269], [6.199, 5.115, 21.15], [0.903, 2.582, 19.612], [1.08, 1.349, 22.986], [4.541, 6.592, 20.43], [4.582, 8.07, 24.369], [9.783, 10.182, 21.071], [2.831, 9.363, 24.738], [8.081, 2.82, 24.365], [4.696, 9.737, 20.445], [6.355, 0.132, 21.226], [8.081, 4.078, 22.783], [6.335, 1.669, 24.794], [8.08, 8.071, 24.37], [9.829, 4.114, 24.74], [6.333, 0.234, 23.268], [3.242, 8.182, 20.531], [2.811, 5.538, 21.179], [9.724, 6.542, 18.742], [7.709, 9.178, 20.481], [4.218, 6.217, 15.819], [1.081, 2.822, 24.373], [4.486, 1.46, 19.721], [2.832, 5.484, 23.274], [9.826, 9.363, 24.742], [4.669, 6.802, 18.411], [6.808, 1.513, 17.094], [1.13, 6.59, 14.993], [4.38, 5.304, 17.372], [9.122, 2.371, 14.251], [1.58, 1.169, 14.522], [4.365, 4.589, 19.318], [0.262, 2.212, 15.156], [2.595, 7.956, 17.012], [9.048, 2.53, 20.732], [3.257, 9.595, 16.697], [4.992, 9.76, 16.369], [2.179, 0.351, 15.972], [9.687, 7.027, 16.824], [2.732, 7.065, 15.333], [3.048, 8.34, 13.04], [8.146, 9.557, 14.292], [3.015, 8.715, 14.744], [6.716, 3.067, 19.536], [7.912, 1.91, 12.66], [2.782, 4.51, 17.155], [8.141, 3.255, 15.371], [0.637, 0.138, 13.501], [2.596, 1.46, 19.451], [5.876, 4.358, 17.036], [2.462, 2.133, 17.808], [9.512, 2.442, 17.828], [0.754, 5.008, 18.802]]}, "structure_after_r2SCAN": {"cell_angstrom": [10.5, 10.5, 30.0], "elements": "O O O O O O O O O O Si O O Si O Si O Si Si Si O O Si O Si Si O O O O O O O O O Si Si Si Si O O O O Si Si Si Si O O O O O O Si O Si Si Si O Si Si O O O Si O O O O O O O O O Hf O O Hf O O O O Hf Hf O Hf Hf O O O O O O O Hf Hf Hf O O O Hf O O O O Hf O O O O O Hf Hf O O O O Hf O O O Hf Hf O O Hf Hf O O O Hf O Hf O O Hf Hf O Hf O Hf O O O O W W Al O O O O W O O O Al Al Al O O O O O O W O O O O", "tags": "11111101011001100110110011000111111010000000110010101101010001010100000021221212222211112112111112211221111222121222221121212211222221111121221111111111111111111111111111", "positions_angstrom": [[1.631, 4.65, 11.798], [2.972, 6.45, 13.072], [9.787, 10.012, 11.083], [1.536, 0.368, 9.842], [9.866, 4.224, 10.672], [9.842, 3.498, 13.139], [4.453, 9.65, 6.965], [1.282, 8.491, 12.031], [8.537, 1.467, 6.516], [8.898, 6.577, 11.34], [3.146, 5.258, 12.012], [7.376, 3.233, 5.203], [0.946, 4.693, 7.205], [3.722, 2.393, 12.611], [5.995, 0.261, 10.864], [6.876, 3.673, 9.126], [5.668, 2.308, 6.728], [6.436, 0.9, 12.314], [1.828, 1.887, 10.326], [7.638, 4.477, 6.244], [7.424, 4.78, 10.152], [6.985, 2.128, 9.578], [7.037, 1.801, 5.988], [3.736, 7.984, 9.024], [9.841, 5.855, 15.372], [0.012, 10.298, 9.67], [4.227, 7.091, 6.617], [0.634, 2.072, 6.796], [2.06, 8.692, 7.098], [9.214, 8.523, 13.16], [4.011, 4.004, 12.572], [3.94, 5.946, 10.706], [6.708, 9.837, 12.923], [0.716, 2.194, 11.456], [8.805, 6.035, 14.062], [10.15, 5.696, 7.228], [8.476, 6.995, 12.848], [1.544, 3.213, 7.534], [5.978, 0.838, 9.375], [6.539, 0.26, 5.611], [0.088, 8.867, 8.93], [5.784, 6.479, 8.593], [7.687, 3.846, 7.742], [4.573, 2.698, 7.854], [5.867, 8.466, 12.222], [4.805, 7.017, 9.798], [0.469, 8.68, 7.348], [9.09, 5.178, 6.103], [5.852, 7.895, 10.699], [5.279, 3.87, 8.768], [4.366, 8.806, 12.546], [10.352, 9.984, 6.573], [3.252, 2.02, 11.077], [0.032, 9.405, 12.406], [9.738, 0.863, 8.703], [0.307, 3.701, 11.842], [5.798, 6.813, 6.986], [8.93, 5.406, 10.191], [4.536, 1.378, 8.81], [9.944, 0.983, 7.102], [3.575, 8.362, 7.435], [6.903, 7.42, 12.96], [6.461, 5.6, 6.157], [2.645, 1.935, 13.694], [6.073, 9.755, 6.828], [5.152, 1.656, 12.892], [9.519, 5.755, 8.722], [6.605, 8.215, 6.676], [3.15, 3.108, 7.193], [6.627, 10.364, 8.243], [1.504, 2.949, 9.122], [10.481, 7.232, 6.831], [3.964, 0.916, 22.69], [-0.006, 7.226, 19.479], [0.462, 7.637, 24.079], [0.459, 8.891, 22.496], [7.809, 9.959, 18.584], [5.71, 5.053, 22.979], [8.538, 0.473, 14.622], [0.464, 6.166, 22.692], [5.71, 3.678, 24.449], [7.458, 8.893, 22.496], [9.211, 5.054, 22.979], [3.963, 2.386, 24.081], [7.866, 4.46, 18.428], [0.643, 3.921, 20.399], [9.177, 0.769, 19.275], [9.294, 4.836, 20.818], [7.461, 6.169, 22.689], [7.32, 8.746, 15.655], [0.515, -0.241, 18.986], [0.464, 3.64, 22.499], [7.752, 7.107, 19.414], [5.281, 7.555, 20.628], [4.339, 2.902, 20.352], [0.696, 8.715, 20.388], [6.961, 2.824, 17.364], [2.213, 1.238, 24.507], [2.211, 3.679, 24.458], [2.282, 2.454, 20.518], [7.504, 3.84, 20.339], [9.206, 1.24, 24.506], [2.213, 6.49, 24.507], [5.472, 9.012, 18.701], [2.817, 9.754, 18.257], [6.388, 9.72, 17.088], [9.822, 4.351, 15.968], [5.711, 8.93, 24.455], [7.462, 0.921, 22.681], [3.961, 6.168, 22.688], [2.211, -0.278, 20.833], [9.209, -0.197, 22.98], [0.258, 3.102, 17.187], [5.71, 6.487, 24.506], [9.211, 6.489, 24.505], [3.967, 8.892, 22.494], [3.958, 3.641, 22.498], [2.211, -0.196, 22.979], [5.579, 4.691, 20.86], [0.338, 2.157, 19.31], [0.46, 0.916, 22.696], [3.926, 6.164, 20.141], [3.963, 7.637, 24.079], [9.205, 9.78, 20.794], [2.212, 8.93, 24.448], [7.461, 2.387, 24.075], [4.103, 9.296, 20.171], [5.75, -0.289, 20.949], [7.461, 3.645, 22.493], [5.716, 1.236, 24.504], [7.46, 7.638, 24.08], [9.21, 3.681, 24.451], [5.714, -0.199, 22.979], [2.643, 7.752, 20.232], [2.202, 5.094, 20.889], [9.177, 6.13, 18.486], [7.107, 8.749, 20.212], [3.764, 5.822, 15.546], [0.461, 2.389, 24.084], [3.908, 1.059, 19.453], [2.212, 5.051, 22.984], [9.206, 8.931, 24.452], [4.135, 6.354, 18.136], [6.278, 1.112, 16.745], [0.766, 6.143, 14.712], [3.822, 4.869, 17.084], [8.9, 2.191, 14.181], [1.375, 1.037, 14.451], [3.748, 4.137, 19.016], [0.056, 2.02, 15.16], [2.1, 7.541, 16.749], [8.503, 2.157, 20.444], [2.798, 9.177, 16.497], [4.532, 9.261, 16.157], [1.858, 0.041, 15.79], [9.37, 6.78, 16.613], [2.33, 6.727, 15.046], [2.786, 8.203, 12.874], [7.939, 9.398, 14.249], [2.553, 8.428, 14.56], [6.136, 2.647, 19.26], [7.775, 1.766, 12.583], [2.209, 4.124, 16.82], [7.74, 3.013, 15.157], [0.404, 0.085, 13.383], [2.022, 1.044, 19.192], [5.287, 3.879, 16.742], [1.982, 1.756, 17.567], [8.949, 2.041, 17.553], [0.185, 4.592, 18.549]]}, "run_times": ["melt and quench of 2 cells with the learned potential PET-MAD, 64 runs (170 atoms): 2,884 to 5,459 s each on 4 vCPUs (AMD EPYC).", "r²SCAN relaxation, 127 runs (170 atoms): 126 to 1,342 s each on 16 vCPUs (AMD EPYC, Intel Xeon).", "HSE06 single point, 4 runs (170 atoms): 478 to 1,537 s each on 16 vCPUs (AMD EPYC, Intel Xeon)."]}